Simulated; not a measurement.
{"formula": "LiCoO2", "space_group": "R-3m", "property": "the optical frequencies, with the atoms that move in each", "method": {"name": "lattice dynamics at Γ, starting from the crystal as relaxed in r²SCAN+D4", "program": "our DFT code", "run_in": "r²SCAN+D4", "as_run": ["Our DFT code calculated the vibrations at Γ from displacements in r²SCAN+D4, for the relaxed crystal."], "in_general": "The harmonic frequencies at the zone centre of the primitive cell are calculated in the ground state's own method and magnetic order, for a metal or an insulator. They leave out the longitudinal shift, anharmonicity and the rest of the zone, so they can't show that a crystal is stable. Against 15 or more crystals' measurements, r²SCAN's and HSE06's highest frequency was typically 2 or 3% off, more if soft. Our DFT code gives the force constants, or VASP the forces on displaced atoms, from which our own scripts take them. The scripts impose the crystal's symmetry and the acoustic sum rule, and find the modes."}, "notes": ["Our DFT code calculated the vibrations at Γ from displacements in r²SCAN+D4, for the relaxed crystal."], "values": {"lowest_optical_vibration_at_Γ_in_cm⁻¹": 255, "highest_vibration_at_Γ_without_the_longitudinal_shift_in_cm⁻¹": 613}, "structure": {"cell": {"a": 2.803, "c": 13.88}, "sites": [["Li", "3a", 0, 0, 0], ["Co", "3b", 0, 0, 0.5], ["O", "6c", 0, 0, 0.2399]], "relaxed_in": "r²SCAN+D4", "starting_structure": "a measured one from the Crystallography Open Database"}, "notes_on_the_results": {"notes": ["Optical vibrations at Γ in cm⁻¹, each with the element that has the largest share of its kinetic energy: 255 (×2, 93% Li), 415 (86% Li), 499 (×2, 100% O), 555 (×2, 66% O), 590 (54% O), 613 (100% O). In a polar crystal these are the transverse frequencies.", "Each element's frequency in cm⁻¹, if one of its atoms moved in every primitive cell, all in step, with the other atoms held, as a root mean square over sites and directions: Li 313, Co 344 and O 499. That leaves out the forces between an atom and its own copies, the nearest 2.8 Å away, so an atom that moved alone could be far faster. The root mean square of all the frequencies at Γ, with the three acoustic ones as zero, is 422 cm⁻¹."]}, "run_times": {"this_calculation": ["Our DFT code, r²SCAN+D4 finite-difference Γ-point phonons with their ground state (4 atoms, 500 k-points): 57 s on 4 vCPUs (Intel Xeon)."]}}